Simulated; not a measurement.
{"formula": "TaVO4", "space_group": "Cmmm", "property": "band gap", "method": {"name": "HSE06, without phonons or spin–orbit coupling, but for the values that name the coupling", "program": "dft", "known_error": "In our tests on seven magnetic oxides of Ti or V, HSE06's gap was 0.9 to 2.2 eV wider than the measured one."}, "notes": ["Whether the gap is direct is judged in the zone of the magnetic cell, which is twice as large as the crystal's primitive cell and folds its bands.", "HSE06 can hold up moments and open a false gap in a compound that is really a metal, as many with one d electron or a mixed valence are.", "That is with the moments along c, and is only an estimate, since a magnet's band edges may be other states in the two methods.", "The remaining notes are on the crystal's structure and ground state.", "r²SCAN+U can choose the wrong magnetic order, or give one to a crystal that really has none.", "With a U, an order of the d orbitals can distort a crystal far more than it really does."], "caution": "The crystal's structure or ground state is in some doubt; see the notes after the results.", "values": {"band_gap_eV": 2.2, "gap_type": "indirect", "least_direct_gap_eV": 2.91, "band_gap_with_spin_orbit_eV": 2.2, "sizes_of_the_largest_moments_within_atomic_spheres_μB": {"V": 1.55}}, "structure": {"cell": {"a": 6.534, "b": 6.668, "c": 3.062}, "sites": [["Ta", "2a", 0, 0, 0], ["V", "2c", 0.5, 0, 0.5], ["O", "4g", 0.3003, 0, 0], ["O", "4j", 0, 0.193, 0.5]], "relaxed_in": "r²SCAN+U (U = 1 eV on V)", "starting_structure": "a calculated one from the Materials Project"}, "ground_state": {"method": "r²SCAN+U", "program": "dft", "energy_above_hull_meV_per_atom": 39, "band_gap_eV": 1.09, "band_gap_with_spin_orbit_eV": 1.09, "magnetic_order": "antiferromagnetic"}, "notes_on_the_results": {"notes": ["Spin–orbit coupling doesn't change the gap in r²SCAN+U on this structure, and so is taken not to change HSE06's.", "The remaining notes are on the crystal's structure and ground state.", "The crystal's relaxation began in space group C2/m with 24 atoms in the primitive cell, and ended within 0.03 Å of the higher symmetry of space group Cmmm.", "The crystal lies 39 meV per atom above another structure of this formula, one from the Materials Project in space group I4_1md."]}, "run_times": {"this_property": ["HSE06 single point with band energies (12 atoms, 70 k-points, bands at 10 k-points, spin-polarised): 56 s on 16 vCPUs (AMD EPYC)."]}}